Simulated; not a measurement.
{"series": "Cu adatoms on TiN(111), with different endings", "what_changes": "the surface's ending", "about": "These values are gathered from the members' own records, and the series may have further members that aren't given here. A pair of members is compared in the methods that have both. The methods disagree on it if two put it in opposite orders, each by more than any stated margin, and it's otherwise too close to tell if one is within that margin. Signs are counted likewise. A percentage is null where the mean size is within the margin. Agreement between methods doesn't show that they're right.", "quantities": [{"quantity": "barrier for hopping, in the easiest direction, in eV", "methods_and_checks": ["Plane-wave PAW in the DFT code. Sites and paths were searched on a learned potential that was corrected to each member's first method, and were converged in every semilocal one, while any hybrid's values are single points. A barrier for hopping is the highest saddle on the lowest route that was found from the adatom's lowest site to a copy of it, less that site's energy. On flat faces, mostly of metals, r²SCAN+rVV10's barriers have a median error of 26% against 87 measurements, which misses our mark of 20%. Only 9 of them weren't on metals."], "members": [{"member": "TiN(111), with a full layer of F in the places of the next N", "note": "Its own record lists a doubt, and the adatom is only metastable on the surface. A rearranged structure has an adsorption energy of -0.51 eV in r²SCAN+rVV10.", "r²SCAN+rVV10": 0.022, "rev-vdW-DF2": 0.003}, {"member": "TiN(111), with a full layer of NH in the places of the next N", "note": "Its own record lists a doubt, and the adatom is only metastable on the surface. The search's lowest site opens no bond of the surface's caps. A separate start, with the atom inside one of the surface's bonds to H, ended with one N–H bond open, 0.40 eV lower in r²SCAN+rVV10. So any barriers are those of a metastable adatom, and the barrier to that reaction wasn't calculated. Any adsorption energy in this series is that of the opened structure.", "r²SCAN+rVV10": 0.714, "rev-vdW-DF2": 0.634, "RPBE": 0.54}, {"member": "TiN(111), with a full layer of O in the places of the next N", "r²SCAN+rVV10": 0.148, "rev-vdW-DF2": 0.102, "RPBE": 0.053}, {"member": "bare TiN(111), ending in Ti", "note": "Its own record lists a doubt.", "rev-vdW-DF2": 0.118, "r²SCAN+rVV10": 0.109, "RPBE": 0.097}], "agreement": {"margin": 0.02, "all methods": {"on_each_member's_sign": {"agree": 3, "disagree": 0, "too_close_to_tell": 1}, "on_each_pair's_order": {"agree": 5, "disagree": 1}}, "rev-vdW-DF2 against r²SCAN+rVV10": {"on_each_member's_sign": {"agree": 3, "disagree": 0, "too_close_to_tell": 1}, "on_each_pair's_order": {"agree": 5, "disagree": 0, "too_close_to_tell": 1}, "mean_difference": -0.034, "mean_absolute_difference_as_percent_of_the_mean_size": 15.5, "mean_absolute_difference_in_changes_between_members_as_percent_of_their_mean_size": 13.9}, "RPBE against r²SCAN+rVV10": {"on_each_member's_sign": {"agree": 3, "disagree": 0}, "on_each_pair's_order": {"agree": 2, "disagree": 1}, "mean_difference": -0.0937, "mean_absolute_difference_as_percent_of_the_mean_size": 28.9, "mean_absolute_difference_in_changes_between_members_as_percent_of_their_mean_size": 26.8}}}, {"quantity": "adsorption energy, in eV", "methods_and_checks": ["Plane-wave PAW in the DFT code. Sites and paths were searched on a learned potential that was corrected to each member's first method, and were converged in every semilocal one, while any hybrid's values are single points. An adsorption energy is from the clean slab and the free atom, and is negative where the atom binds. Against 26 measured adsorption energies of metal atoms, nearly all on metals, r²SCAN+rVV10's median error is 26% (0.53 eV; always guessing the measured median gives 15%), and it binds too strongly in 21. That misses our mark of 10%."], "members": [{"member": "TiN(111), with a full layer of F in the places of the next N", "note": "Its own record lists a doubt, and the adatom is only metastable on the surface. A rearranged structure has an adsorption energy of -0.51 eV in r²SCAN+rVV10.", "r²SCAN+rVV10": -0.23, "rev-vdW-DF2": -0.143, "RPBE": -0.024}, {"member": "TiN(111), with a full layer of NH in the places of the next N", "note": "Its own record lists a doubt, and the adatom is only metastable on the surface. The search's lowest site opens no bond of the surface's caps. A separate start, with the atom inside one of the surface's bonds to H, ended with one N–H bond open, 0.40 eV lower in r²SCAN+rVV10. So any barriers are those of a metastable adatom, and the barrier to that reaction wasn't calculated. Any adsorption energy in this series is that of the opened structure.", "r²SCAN+rVV10": -2.476, "rev-vdW-DF2": -2.041, "RPBE": -1.586}, {"member": "TiN(111), with a full layer of O in the places of the next N", "r²SCAN+rVV10": -1.998, "rev-vdW-DF2": -1.688, "RPBE": -1.081}, {"member": "TiN(111), with a full layer of O in the places of the next N, and H on one O in three", "note": "Its own record lists a doubt, and the adatom is only metastable on the surface. A rearranged structure has an adsorption energy of -2.46 eV in r²SCAN+rVV10. Its lowest site has opened a bond of the surface's caps.", "r²SCAN+rVV10": -2.347, "rev-vdW-DF2": -1.978, "RPBE": -1.566}, {"member": "bare TiN(111), ending in Ti", "note": "Its own record lists a doubt.", "rev-vdW-DF2": -3.582, "r²SCAN+rVV10": -3.817, "RPBE": -3.096}], "agreement": {"margin": 0.02, "all methods": {"on_each_member's_sign": {"agree": 5, "disagree": 0}, "on_each_pair's_order": {"agree": 9, "disagree": 0, "too_close_to_tell": 1}}, "rev-vdW-DF2 against r²SCAN+rVV10": {"on_each_member's_sign": {"agree": 5, "disagree": 0}, "on_each_pair's_order": {"agree": 10, "disagree": 0}, "mean_difference": 0.287, "mean_absolute_difference_as_percent_of_the_mean_size": 13.2, "mean_absolute_difference_in_changes_between_members_as_percent_of_their_mean_size": 10.8}, "RPBE against r²SCAN+rVV10": {"on_each_member's_sign": {"agree": 5, "disagree": 0}, "on_each_pair's_order": {"agree": 9, "disagree": 0, "too_close_to_tell": 1}, "mean_difference": 0.703, "mean_absolute_difference_as_percent_of_the_mean_size": 32.3, "mean_absolute_difference_in_changes_between_members_as_percent_of_their_mean_size": 20.8}}}]}